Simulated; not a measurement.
{"formula": "Pt8Zn2Ge", "space_group": "C2/m", "property": "plasma frequency and Fermi velocity", "method": {"name": "r²SCAN", "program": "The DFT code and BoltzTraP2 26.3.1", "known_error": "In our tests on 28 metals, its plasma frequencies missed the measured ones by 13% in the median and were mostly too high, most of all in the magnets Fe and FeSn, at 1.7 and 2.6 times the measured."}, "notes": ["BoltzTraP2 interpolated the bands from 7352 irreducible k-points. The sums over the Fermi surface are at 300 K, without spin–orbit coupling. The plasma frequency is Drude's, unscreened. All electrons are taken to have one mean free path λ, which isn't calculated. Correlations that make electrons heavier are left out."], "structure": {"cell": {"a": 14.011, "b": 4.104, "c": 5.885, "beta": 102.15}, "sites": [["Pt", "4i", 0.0917, 0, 0.4451], ["Pt", "4i", 0.1685, 0, 0.9223], ["Pt", "4i", 0.341, 0, 0.7774], ["Pt", "4i", 0.4612, 0, 0.2577], ["Zn", "4i", 0.2805, 0, 0.3407], ["Ge", "2a", 0, 0, 0]], "relaxed_in": "r²SCAN", "starting_structure": "a calculated one from the Alexandria database"}, "values": {"plasma_frequency_eV": 3.64, "rms_fermi_velocity_1e5_m_per_s": 3.66, "resistivity_times_mean_free_path_1e-16_ohm_m2": 15.3, "lowest_plasma_frequency_eV": 3.42, "highest_plasma_frequency_eV": 3.83, "resistivity_times_mean_free_path_along_best_axis_1e-16_ohm_m2": 13.1, "resistivity_times_mean_free_path_along_worst_axis_1e-16_ohm_m2": 18.4}, "ground_state": {"method": "r²SCAN", "program": "dft", "energy_above_hull_meV_per_atom": 93, "magnetic_order": "none"}, "notes_on_the_results": {"notes": ["The plasma frequency is 3.83 eV at 26° from c, 3.66 along b and 3.42 at 13° from [101], with a root mean square of 3.64. On their own k-mesh, these sums have 0.57 states per eV and atom at the Fermi level.", "The resistivity times λ is 13.1 × 10⁻¹⁶ Ω m² along b, 15.3 at 28° from c and 18.4 at 16° from [101], with a harmonic mean of 15.3."]}, "run_times": {"this_property": ["r²SCAN single point with band energies, 17 runs (11 atoms, 280 k-points): from 11 s (bands at 364 k-points) to 59 s (bands at 1,051 k-points) on 16 vCPUs, summing to 9.6 min.", "BoltzTraP2, band interpolation and Boltzmann transport, 4 runs (11 atoms, 8 bands): from 7 s (128 irreducible k-points) to 63 s (2,731 irreducible k-points) on 4 vCPUs (AMD EPYC), summing to 95 s.", "BoltzTraP2, band interpolation and Boltzmann transport (11 atoms, 8 bands, 7,352 irreducible k-points): 2.3 min on 32 vCPUs (Intel Xeon).", "Together these used 3.9 vCPU-hours."]}}